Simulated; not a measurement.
{"formula": "Gd3Sn7", "space_group": "Cmmm", "property": "magnetic moments under pressure", "method": {"name": "r²SCAN, from cells of slightly less and more volume with the shape and atoms relaxed, at 0 K", "program": "dft", "known_error": "In our tests of r²SCAN on three strongly magnetic metals, the net moment's fall with pressure was within 12% of the measured one in two of them, but three times too small in YFe₂, and in 29 crystals whose d ln m/d ln V was 1 or more, another meta-GGA found no magnetic order in half, and typically differed by a factor of two in the rest."}, "notes": ["The values leave out spin–orbit coupling.", "The remaining notes are on the crystal's structure and ground state.", "r²SCAN can choose the wrong magnetic order in a metal."], "values": {"log_moment_slope_with_log_volume": 0.04, "hydrostatic_bulk_modulus_GPa": 61.0}, "structure": {"cell": {"a": 4.4, "b": 26.92, "c": 4.454}, "sites": [["Gd", "2a", 0, 0, 0], ["Gd", "4j", 0, 0.3128, 0.5], ["Sn", "2c", 0.5, 0, 0.5], ["Sn", "4i", 0, 0.2133, 0], ["Sn", "4i", 0, 0.4039, 0], ["Sn", "4j", 0, 0.0948, 0.5]], "relaxed_in": "r²SCAN", "starting_structure": "a measured one from the Crystallography Open Database"}, "ground_state": {"method": "r²SCAN", "program": "dft", "energy_above_hull_meV_per_atom": 7, "magnetic_order": "antiferromagnetic"}, "notes_on_the_results": {"notes": ["With 2% less and more volume (steps of 0.02 in ln V), and the shape and atoms relaxed, in the same magnetic order, the pressure changes by +1.27 and −1.16 GPa, which is a bulk modulus of 61.0 GPa. Each 1% of volume changes a by 0.26%, b by 0.45% and c by 0.29%.", "The integral of the spin density's size, which is 2.24 μB per atom, changes by −0.07% when squeezed and by +0.08% when stretched, so d ln m/d ln V is 0.04."]}, "run_times": {"this_property": ["r²SCAN relaxation in a fixed cell, 9 runs (20 atoms, 180 k-points, spin-polarised): from 80 s (1 step) to 3.2 min (4 steps) on 16 vCPUs (AMD EPYC), summing to 22 min."]}}